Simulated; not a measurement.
{"reaction": "[VOF₂(OH)(H₂O)₂] + H⁺ + e⁻ ⇌ [VOF₂(H₂O)₃]", "what": "Reduction of V(V) with 2 × fluoride, at a net charge of 0, to V(IV), with a proton for each electron", "ligand": {"name": "fluoride", "as_a_neutral_molecule": "HF", "SMILES_without_its_movable_protons,_and_with_its_donors_numbered": "[F-:1]"}, "about": "An equilibrium in water at 25 °C and infinite dilution, of the sort that decides what wet etches, cleans and polishes dissolve and keep in solution. A complex here has one central atom, and is given in its lowest form found, with whatever number of bound waters that has. Ions and ligands are crossed to fill series, so many of these species would really precipitate, polymerise or react further, or form too slowly to be seen, and none of that is considered.", "series": ["Reduction of M(V) with 2 × fluoride, at a net charge of 0, to M(IV), with a proton for each electron", "Reduction of V(V) with 2 × L, at a net charge of 0, to V(IV), with a proton for each electron", "Reduction of V(V) with n × fluoride, at a net charge of 0, to V(IV), with a proton for each electron", "Reduction of V(V) with 2 × fluoride, at a net charge of q, to V(IV), with a proton for each electron"], "method": {"solvent": "There are two models of the water, both inside a continuum. The fuller one gives each solute 12 explicit outer waters, beyond any that are bound to its centre. The other has no outer waters. The continuum has no hydrogen bonds, and hydrates small or highly charged ions too weakly, so without outer waters a reaction that neutralises charge is often too favourable by many powers of ten.", "structures": "The learned potential OrbMol-v2, with a cheap continuum and corrections from DFT, searched the number of bound waters, the donors, the protons' places, the shape and the conformation. The lowest forms were then relaxed in B3LYP-D4 by PySCF, in C-PCM water with SMD's radii, with def2-SVP on H to F, def2-TZVP on heavier atoms (less the main groups' f functions), and diffuse functions on N, chalcogens and halogens. They were ranked by their free energy in ωB97M-V, the main method, less 8 kJ/mol for each bound water, which is our estimate of its gain from outer waters. The lowest was given outer waters, as were any close second and any likely form with one or two more bound waters, which may last only among outer ones. The lowest of those was then taken, by that method and the potential's vibrations, or by DFT's own where those were in doubt. It's used in every method. The model with no outer waters uses the form from which that cluster was begun, which needn't be its own lowest. Except under its clusters, a species is described below as it is with no outer waters.", "outer_waters": "The learned potential searched about 250 arrangements of the outer waters on that form, and B3LYP-D4 relaxed the whole of the likeliest cluster in which the solute keeps its protons and ligands. Its vibrations are from one-sided differences of DFT's forces, less the potential's estimate of their anharmonic error. A solute X has the chemical potential of X(H₂O)₁₂, less that of (H₂O)₁₂ at a twelfth of the liquid's concentration. One minimum so stands for the liquid's many arrangements. Bound waters may come off as it relaxes, which leaves more than 12 outer ones, and those further ones are subtracted at water's own chemical potential. The solute's conformation isn't searched again among the waters, so it may keep an inner hydrogen bond that they would really open. A free ligand, or an ion with only water's ligands, usually has the mean of two or three independent searches. Any CCSD(T) value with outer waters is ωB97M-V's, plus what CCSD(T) changes in the reaction without them, in which each proton is for this counted as H₃O⁺ less H₂O. There is none if a species has another form among the waters.", "free_energies": "All methods share the terms for nuclear motion: a rigid rotor with B3LYP-D4's unscaled harmonic vibrations, from differences of its forces, with Grimme's free-rotor entropy for modes under about 100 cm⁻¹. Small imaginary wavenumbers, which waters' nearly free turns often give, count as real. The terms include the spin's multiplicity and the symmetry number, which for a complex and its clusters is that of its donors on the nearest ideal polyhedron, halved if it's chiral and its ligand isn't. A linear complex has the whole molecule's, if that is larger. Other forms, conformers and orbital degeneracy aren't counted. Solutes are at 1 mol/L, and water is the pure liquid.", "stand_ins": "So it searched again, with a closed-shell element standing in for the centre, for the outer waters of [VOF₂(OH)(H₂O)₂]. DFT relaxed both results with the real element, and the second was taken if it was clearly lower or a new form.", "energies": "Final energies are single points by PySCF, in the def2-TZVPD basis with density fitting, in SMD's continuum of water at 25 °C, with SMD18's radii for Br and I and at least 2 Å for each metal. Elements past Kr have def2's scalar-relativistic core potentials, and there is no other relativity, no spin–orbit coupling and no counterpoise correction. The second continuum is C-PCM, with 1.2 times the van der Waals radii (1.32 Å for H, and at least 2.4 Å for metals) and no surface tensions. The values in a vacuum are on the same structures. There most ions with two or more negative charges don't bind their last electrons, which only the basis holds in. Open shells are unrestricted. Several fillings of the centre's open shell were tried where its levels lie close.", "water": "With outer waters, a water molecule's chemical potential is the step from (H₂O)₁₂ to (H₂O)₁₃, by the means of about 16 searches of each. Without them, it's that of one molecule in the continuum, at 55.34 mol/L.", "electrons": "The electron is at the standard hydrogen electrode, with H₂ gas at 1 bar calculated in the same method.", "properties": "Charges, spins and Wiberg's bond orders are of ωB97M-V's orbitals in SMD, in intrinsic atomic orbitals that are built on the free atoms' Hartree–Fock orbitals. The frontier levels are that calculation's too, where the lowest empty one is often a diffuse state, and the dipole is about the centre of mass.", "tests": "Of 464 species that were searched again with twice the starts, 13 came out over 14 kJ/mol lower with outer waters, which is 2.5 powers of ten in a constant, and 13 as much higher. The largest fall was 25 kJ/mol. Of 925 searches of outer waters on ions that had several, 1 ended over 25 kJ/mol above their middle one, or the lower of two. Such a stray is left out, but wouldn't be noticed in a complex with a ligand, which nearly always has only one. In 189 reactions with no outer waters, ωB97M-V/def2-QZVPPD was 2.9 kJ/mol from the main method on average (4.2% of their free energies' mean size). In 189 reactions with no outer waters, ωB97M-V by Psi4 was 0.9 kJ/mol from the main method on average (1.3% of their free energies' mean size).", "runs": "The runs below include those on rival forms, whose warnings needn't apply to the forms that are used."}, "results": [{"model": "with 12 outer waters", "equation": "[VOF₂(OH)(H₂O)₂] + H⁺ + e⁻ ⇌ [VOF₂(H₂O)₃]", "known_error": "Against 76 potentials that were measured, or follow from measured constants, ωB97M-V's values with 12 outer waters were 0.20 V off on average (34% of their mean size), with a mean error of +0.12. The other methods' average misses were: PBE0-D3(BJ) 0.19, r²SCAN-D4 0.31, CCSD(T) 0.08 (on 12). Between like-charged cases that differ only in the ion or the ligand, the 104 changes were off by 35% of their measured mean size, and 96% of the 83 of 0.2 V or more had the right sign. Within one oxidation state, the 46 changes were off by 14% of their measured mean size, and 100% of the 35 of 0.2 V or more had the right sign. The check of ωB97M-V, whose marks were 0.3 V, 50% and 85%, was passed. For the 4 with this case's charges, the mean error was +0.08. Too few have this ion or this ligand to give an error for those.", "scatter": "Independent searches of one solute's outer waters scatter by about 6 kJ/mol, which here is a standard deviation of about 0.08 in the value.", "standard potential against the hydrogen electrode, in V": {"ωB97M-V": 1.4, "PBE0-D3(BJ)": 1.25, "r²SCAN-D4": 0.61}, "agreement": "The 3 methods agree in sign, and span 0.79, or 56% of ωB97M-V's value. They share the structures and the model of the water, whose errors aren't in that spread."}, {"model": "with no outer waters", "equation": "[VOF₂(OH)(H₂O)₂] + H⁺ + e⁻ ⇌ [VOF₂(H₂O)₃]", "known_error": "Against 76 potentials that were measured, or follow from measured constants, ωB97M-V's values with no outer waters were 0.47 V off on average (83% of their mean size), with a mean error of +0.43. The other methods' average misses were: PBE0-D3(BJ) 0.36, r²SCAN-D4 0.27, LC-ωPBE-D3(BJ) 0.44, CCSD(T) 0.29 (on 12). Between like-charged cases that differ only in the ion or the ligand, the 104 changes were off by 29% of their measured mean size, and 99% of the 83 of 0.2 V or more had the right sign. Within one oxidation state, the 46 changes were off by 18% of their measured mean size, and 100% of the 35 of 0.2 V or more had the right sign. The check of ωB97M-V, whose marks were 0.3 V, 50% and 85%, was missed. For the 4 with this case's charges, the mean error was +0.25. Too few have this ion or this ligand to give an error for those.", "standard potential against the hydrogen electrode, in V": {"ωB97M-V": 1.17, "PBE0-D3(BJ)": 0.98, "r²SCAN-D4": 0.36, "LC-ωPBE-D3(BJ)": 1.17}, "agreement": "The 4 methods agree in sign, and span 0.81, or 69% of ωB97M-V's value. They share the structures and the model of the water, whose errors aren't in that spread.", "in_another_continuum": {"ωB97M-V in C-PCM": 1.09}}], "change_per_unit_of_pH_V": -0.059, "free_energy's_parts_kJ_per_mol, with H₂ as the reductant": {"ωB97M-V energy in a vacuum": -91.3, "ωB97M-V SMD solvation": -45.3, "B3LYP-D4 nuclear motion, with spin and symmetry": 23.2, "total with no outer waters": -113.3, "ωB97M-V change to the model with outer waters": -22.2, "total with 12 outer waters": -135.5}, "species": [{"species": "[VOF₂(OH)(H₂O)₂]", "spin": "singlet", "coordination_number": 6, "shape": "distorted octahedral", "opposite_each_other": ["H₂O and O", "H₂O and OH"], "bonds_to_the_centre": [{"donor": "F", "B3LYP-D4_lengths_Å": [1.813, 1.813], "ωB97M-V_bond_orders": [0.64, 0.64]}, {"donor": "O", "B3LYP-D4_lengths_Å": [1.571], "ωB97M-V_bond_orders": [2.11]}, {"donor": "OH", "B3LYP-D4_lengths_Å": [1.781], "ωB97M-V_bond_orders": [1.01]}, {"donor": "H₂O", "B3LYP-D4_lengths_Å": [2.164, 2.393], "ωB97M-V_bond_orders": [0.26, 0.12]}], "ωB97M-V_charges_e": {"V": 1.55, "F, on average": -0.55, "H₂O, on average": 0.13, "OH": -0.3, "O": -0.41}, "most_positive_proton": {"on": "O", "ωB97M-V_charge_e": 0.437, "B3LYP-D4_bond_length_Å": 0.972}, "ωB97M-V_levels_eV": {"highest filled": -11.881, "lowest empty": -0.854}, "ωB97M-V_dipole_D": 10.64, "ωB97M-V_SMD_solvation_energy_kJ_per_mol": -108.7, "B3LYP-D4_zero_point_energy_kJ_per_mol": 184.7, "symmetry_number": 1, "searched": {"relaxations by the learned potential": 264, "constitutions ranked by DFT": 13, "forms that DFT began to relax": 8}, "other_forms": [{"form": "[VOF₂(OH)(H₂O)]", "spin": "singlet", "shape": "square pyramidal", "donors": {"F": 2, "O": 1, "OH": 1, "H₂O": 1}, "free_energy_above_it_with_no_outer_waters_kJ_per_mol": {"ωB97M-V": 0.2, "PBE0-D3(BJ)": -4.2, "r²SCAN-D4": 4.0, "LC-ωPBE-D3(BJ)": -4.9}}, {"form": "[VOF₂(OH)]", "spin": "singlet", "shape": "tetrahedral", "donors": {"F": 2, "O": 1, "OH": 1}, "free_energy_above_it_with_no_outer_waters_kJ_per_mol": {"ωB97M-V": -2.9, "PBE0-D3(BJ)": -10.9, "r²SCAN-D4": 5.3, "LC-ωPBE-D3(BJ)": -13.4}}], "B3LYP-D4_harmonic_wavenumbers_cm⁻¹": "116 124 133 137 144 187 210 246 265 271 307 319 330 356 470 472 494 559 590 666 691 727 1064 1568 1574 3704 3736 3762 3813 3840", "B3LYP-D4_atoms_Å": "V 0.000 0.000 0.000; F -1.659 0.732 0.015; F 1.564 -0.312 -0.861; O -0.709 -0.530 -1.975; O 0.668 0.886 1.393; O -0.273 -1.399 0.661; O 0.376 2.104 -1.076; H -1.456 0.007 -2.287; H -0.029 -0.479 -2.668; H 0.903 1.804 1.160; H 0.987 2.072 -1.829; H -0.431 2.519 -1.419", "its_clusters_with_outer_waters": [{"hydrogen_bonds_given_to_the_outer_waters": 5, "hydrogen_bonds_taken_from_them": 5, "ωB97M-V_charge_on_them_e": 0.21, "B3LYP-D4_bonds_to_the_centre_Å": {"F": [1.838, 1.859], "O": [1.575], "OH": [1.755], "H₂O": [2.099, 2.396]}, "ωB97M-V_chemical_potential_less_that_with_no_outer_waters_kJ_per_mol": 2.7}], "the_first_cluster's_B3LYP-D4_atoms_Å": "V 0.000 0.000 0.000; F -1.808 0.374 -0.219; F 1.746 -0.173 -0.548; O -0.385 -1.094 -1.750; O 0.260 1.302 1.147; O -0.087 -1.245 0.960; O 0.196 1.682 -1.695; H -1.071 -0.718 -2.370; H 0.400 -1.344 -2.321; H 0.258 2.258 0.824; H 0.792 1.375 -2.424; H -0.639 1.942 -2.143; O 1.576 -1.934 -3.339; H 2.270 -2.207 -2.693; H 1.121 -2.763 -3.632; O 0.134 -4.207 -3.861; H -0.400 -4.144 -3.027; H -0.508 -4.109 -4.581; O -1.085 -3.819 -1.448; H -0.891 -2.858 -1.428; H -2.066 -3.871 -1.361; O 0.147 3.727 0.113; H 0.850 4.386 0.332; H 0.394 3.305 -0.736; O 1.799 0.803 -3.736; H 1.481 1.092 -4.604; H 1.716 -0.177 -3.743; O -3.833 -3.741 -1.118; H -4.352 -4.107 -1.850; H -3.924 -2.757 -1.205; O -2.603 3.038 -0.153; H -2.421 2.087 -0.016; H -1.739 3.461 0.029; O -2.233 2.513 -2.810; H -2.222 3.287 -3.392; H -2.503 2.835 -1.913; O -3.954 -1.015 -1.346; H -3.534 -0.803 -2.208; H -3.321 -0.622 -0.716; O 3.272 -2.340 -1.211; H 4.201 -2.087 -1.321; H 2.834 -1.549 -0.836; O -2.282 -0.151 -3.394; H -2.314 0.832 -3.310; H -2.202 -0.345 -4.340; O 2.055 5.564 0.816; H 2.252 6.208 0.117; H 2.911 5.150 1.011"}, {"species": "[VOF₂(H₂O)₃]", "spin": "doublet", "spins_tried": ["doublet"], "ωB97M-V_⟨S²⟩": 0.763, "coordination_number": 6, "shape": "distorted octahedral", "opposite_each_other": ["F and F", "H₂O and H₂O", "H₂O and O"], "bonds_to_the_centre": [{"donor": "F", "B3LYP-D4_lengths_Å": [1.881, 1.881], "ωB97M-V_bond_orders": [0.51, 0.51]}, {"donor": "O", "B3LYP-D4_lengths_Å": [1.595], "ωB97M-V_bond_orders": [2.02]}, {"donor": "H₂O", "B3LYP-D4_lengths_Å": [2.081, 2.082, 2.415], "ωB97M-V_bond_orders": [0.31, 0.31, 0.12]}], "ωB97M-V_charges_e": {"V": 1.48, "F, on average": -0.67, "O": -0.58, "H₂O, on average": 0.15}, "ωB97M-V_spin_on_the_centre": 1.08, "most_positive_proton": {"on": "O", "ωB97M-V_charge_e": 0.44, "B3LYP-D4_bond_length_Å": 0.972}, "ωB97M-V_levels_eV": {"highest filled": -9.583, "lowest empty": 0.583}, "ωB97M-V_dipole_D": 10.21, "ωB97M-V_SMD_solvation_energy_kJ_per_mol": -153.9, "B3LYP-D4_zero_point_energy_kJ_per_mol": 211.2, "symmetry_number": 2, "searched": {"relaxations by the learned potential": 132, "constitutions ranked by DFT": 12, "forms that DFT began to relax": 6}, "other_forms": [{"form": "[VOF₂(H₂O)₂]", "spin": "doublet", "shape": "trigonal bipyramidal", "donors": {"F": 2, "H₂O": 2, "O": 1}, "free_energy_above_it_with_no_outer_waters_kJ_per_mol": {"ωB97M-V": -7.9, "PBE0-D3(BJ)": -13.7, "r²SCAN-D4": -7.6, "LC-ωPBE-D3(BJ)": -12.7}}], "B3LYP-D4_harmonic_wavenumbers_cm⁻¹": "76 88 110 116 138 142 160 167 181 188 234 266 270 324 347 385 442 460 463 505 525 628 672 1013 1563 1574 1580 3735 3736 3766 3809 3810 3846", "B3LYP-D4_atoms_Å": "V 0.000 0.000 0.000; F 1.269 0.946 1.015; F -1.757 -0.534 -0.408; O 0.881 -0.744 -1.102; O -1.338 1.108 1.678; O 0.030 -1.478 1.465; O -0.368 1.761 -1.048; H -0.979 1.963 1.962; H -2.240 1.296 1.375; H -0.836 -1.845 1.712; H 0.473 -1.240 2.298; H -0.007 2.574 -0.655; H -1.300 1.946 -1.254", "forms_compared_with_outer_waters": {"about": "Each is from its own search, and as DFT left it. Their free energies are by ωB97M-V and the learned potential's vibrations, and are unsure by about 10 kJ/mol. ", "forms": [{"form": "[VOF₂(H₂O)₃]", "spin": "doublet", "shape": "octahedral", "donors": {"F": 2, "O": 1, "H₂O": 3}, "free_energy_kJ_per_mol": 0}, {"form": "[VOF₂(H₂O)₂]", "spin": "doublet", "shape": "trigonal bipyramidal", "donors": {"F": 2, "H₂O": 2, "O": 1}, "free_energy_kJ_per_mol": 19}]}, "its_clusters_with_outer_waters": [{"hydrogen_bonds_given_to_the_outer_waters": 4, "hydrogen_bonds_taken_from_them": 5, "ωB97M-V_charge_on_them_e": 0.1, "B3LYP-D4_bonds_to_the_centre_Å": {"F": [1.907, 1.927], "O": [1.59], "H₂O": [2.021, 2.052, 2.49]}, "ωB97M-V_chemical_potential_less_that_with_no_outer_waters_kJ_per_mol": -19.5}], "the_first_cluster's_B3LYP-D4_atoms_Å": "V 0.000 0.000 0.000; F 1.790 0.230 0.617; F -1.860 0.462 -0.203; O 0.101 -1.332 -0.863; O -0.148 2.105 1.322; O -0.435 -0.762 1.821; O 0.445 1.370 -1.462; H 0.422 2.774 0.907; H -1.041 2.481 1.284; H -1.237 -0.433 2.324; H 0.313 -0.793 2.491; H 1.036 2.140 -1.228; H -0.355 1.736 -1.920; O -2.456 0.158 3.284; H -2.966 0.761 2.688; H -3.085 -0.529 3.551; O 3.359 2.312 1.262; H 3.343 2.585 2.213; H 2.767 1.531 1.188; O 4.234 2.428 -2.479; H 4.743 2.024 -1.744; H 3.466 2.833 -2.027; O 1.354 -0.714 3.767; H 2.317 -0.750 3.549; H 1.173 0.228 3.982; O 2.084 3.385 -0.846; H 1.760 4.295 -0.774; H 2.556 3.180 0.003; O 5.435 1.300 -0.167; H 4.803 1.748 0.451; H 6.323 1.538 0.138; O -3.645 1.696 1.367; H -3.443 2.644 1.390; H -3.016 1.312 0.715; O 0.674 1.968 3.970; H 0.320 2.050 3.053; H -0.038 2.262 4.558; O 3.217 2.962 3.913; H 3.235 3.915 4.086; H 2.275 2.692 4.037; O -1.991 2.005 -2.431; H -2.252 1.487 -1.640; H -2.298 2.908 -2.255; O 4.140 -1.112 0.465; H 3.238 -0.732 0.400; H 4.720 -0.370 0.186; O 4.066 -0.809 3.208; H 4.406 0.084 3.371; H 4.162 -0.938 2.230"}], "run_times": ["a search by a learned potential (OrbMol-v2, with a cheap continuum), with single points by B3LYP-D4 in C-PCM water in PySCF, 2 runs (3 to 12 atoms): 18 to 103 s each on 8 vCPUs (AMD EPYC).", "relaxation of the likeliest forms by B3LYP-D4 in C-PCM water, in PySCF, 3 runs (12 to 13 atoms): 113 to 278 s each on 8 vCPUs (AMD EPYC).", "a search by a learned potential (OrbMol-v2, with a cheap continuum), with single points and forces by B3LYP-D4 in C-PCM water in PySCF, 2 runs (13 to 15 atoms): 147 to 293 s each on 8 vCPUs (AMD EPYC, Intel Xeon).", "relaxation of the likeliest forms by B3LYP-D4 in C-PCM water, in PySCF (3 atoms): 17 s on 4 vCPUs (AMD EPYC).", "vibrations by B3LYP-D4 in C-PCM water, in PySCF, 6 runs (2 to 12 atoms): 5 to 313 s each on 4 vCPUs (AMD EPYC, Intel Xeon).", "def2-TZVPD single points in PySCF, in four functionals in SMD water, and in ωB97M-V also in C-PCM and a vacuum, 12 runs (2 to 13 atoms): 5 to 404 s each on 4 vCPUs (AMD EPYC, Intel Xeon).", "a search for forms with more bound waters by a learned potential (OrbMol-v2, with a cheap continuum), with single points by B3LYP-D4 in C-PCM water in PySCF (15 atoms): 35 s on 8 vCPUs (AMD EPYC).", "a search of outer waters by a learned potential (OrbMol-v2, with a cheap continuum), 4 runs (42 to 49 atoms): 529 to 866 s each on 32 vCPUs (AMD EPYC, Intel Xeon).", "relaxation with outer waters by B3LYP-D4 in C-PCM water, in PySCF, 6 runs (42 to 49 atoms): 641 to 1,596 s each on 16 vCPUs (AMD EPYC, Intel Xeon).", "a search of outer waters by a learned potential (OrbMol-v2, with a cheap continuum), with a closed-shell stand-in for the centre, 2 runs (42 to 48 atoms): 849 to 1,131 s each on 32 vCPUs (AMD EPYC).", "def2-TZVPD single points in PySCF, in three functionals in SMD water, 3 runs (46 to 49 atoms): 1,030 to 1,469 s each on 16 vCPUs (AMD EPYC).", "vibrations with outer waters by B3LYP-D4 in C-PCM water, in PySCF, 5 runs (48 to 49 atoms): 1,159 to 1,746 s each on 32 vCPUs (AMD EPYC, Intel Xeon).", "vibrations by B3LYP-D4 in C-PCM water, in PySCF (13 atoms): 202 s on 16 vCPUs (AMD EPYC).", "relaxation by B3LYP-D4 in C-PCM water, in PySCF (2 atoms): 17 s on 4 vCPUs (AMD EPYC)."]}